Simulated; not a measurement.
{"formula": "VPd5", "space_group": "Amm2", "property": "orbital make-up of the electronic states", "method": {"name": "r²SCAN, with Löwdin's projections of the states", "program": "our DFT code", "known_error": "In our tests on 61 crystals, our DFT code and VASP agreed within 0.05 eV on a centre and 1 point on a share nine times in ten, but another choice of orbitals often changes a share by 10 to 60% of itself, and typically moves a centre by 0.1 eV, or by 0.3 for an early metal's d and 0.7 for a metal's p."}, "notes": ["Our DFT code projects the states on free atoms' orbitals, made orthogonal by Löwdin's method, and our own script averages over energy, so counts and shares are approximate.", "A shell's centre is the mean energy of the middle 80% of its filled states, over all its element's atoms, and its marks are the means around their 10% and 90% points. Its count includes its share of the bonds, so a formally empty shell has one too.", "Energies are from the Fermi level, and states are counted down to −12 eV, or −17 for V 3d. A shell may have gaps between its marks, so its centre is a mean and needn't be a level. Weight in a distant band can pull a mark far out, and the centre too.", "Densities of states are of both spins, and are converged to about 5%, except beside narrow peaks and in dips. Those at the Fermi level are averaged over about 0.1 eV, so beside a steep edge they take in its tail.", "The rest of the states lies in shells that aren't named, such as most elements' outer s, or in no orbital, as between the atoms. Most metals' empty p shells aren't projected on, so their neighbours' counts and shares take in part of that weight.", "The remaining notes are on the crystal's structure and ground state.", "r²SCAN can give a metal moments that are too large, or that the real one lacks, and can choose the wrong order."], "structure": {"cell": {"a": 4.468, "b": 2.787, "c": 14.167}, "sites": [["V", "2a", 0, 0, 0], ["Pd", "2a", 0, 0, 0.3375], ["Pd", "2a", 0, 0, 0.6584], ["Pd", "2b", 0.5, 0, 0.1081], ["Pd", "2b", 0.5, 0, 0.444], ["Pd", "2b", 0.5, 0, 0.7758]], "relaxed_in": "r²SCAN", "starting_structure": "a calculated one from the Alexandria database"}, "values": {"filled_shells": {"V 3d": {"electrons_per_atom": 3.7, "centre_eV": -2.1, "lower_mark_eV": -4.7, "upper_mark_eV": -0.4}, "Pd 4d": {"electrons_per_atom": 9.3, "centre_eV": -2.93, "lower_mark_eV": -4.9, "upper_mark_eV": -0.8}}, "states_at_the_fermi_level_per_eV_per_atom": 0.89, "mean_states_per_eV_per_atom_in_ranges_from_the_fermi_level": {"−1.5 to 0 eV": 1.32, "−0.3 to 0 eV": 0.87, "0 to 0.3 eV": 0.85, "0 to 1.5 eV": 0.71}, "shares_at_the_fermi_level_percent": {"Pd 4d": 55, "V 3d": 34, "the rest": 11}, "states_at_the_fermi_level_per_eV_per_atom_of_its_element": {"V 3d": 1.81, "Pd 4d": 0.59}}, "ground_state": {"method": "r²SCAN", "program": "our DFT code", "energy_above_hull_meV_per_atom": 42, "magnetic_order": "antiferromagnetic"}, "notes_on_the_results": {"notes": ["Within 1.5 eV of the Fermi level the density of states, per eV and atom and averaged over about 0.1 eV, is highest (1.73) at the lower end of that range. Within 1.5 eV of the Fermi level it is lowest (0.54) at +1.30 eV.", "The remaining notes are on the crystal's structure and ground state.", "The crystal lies 42 meV per atom above another structure of this formula, one from Alexandria in space group Cmmm."]}, "run_times": {"this_property": ["Our DFT code, r²SCAN single point with density of states (12 atoms, 320 k-points, 1,960-point k-mesh for the density of states, spin-polarised): 3.3 min on 16 vCPUs (Intel Xeon)."]}}